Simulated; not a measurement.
{"formula": "LaSb5O12", "space_group": "R-3m", "property": "point defect", "of": {"defect": "F on O's site", "site": ["O", "18h", 0.1247, 0.8753, 0.1338]}, "method": {"name": "r²SCAN supercell at one k-point, searched from several starting structures in PBEsol, corrected for its size, and set against HSE06's band edges", "program": "VASP 6.6.1, with our DFT code for the band edges and the permittivity, and pydefect 0.10.1 for the correction", "known_error": "Twenty donors' levels were 0.15 eV from measured ones on average, but the seven deeper than 0.1 eV were 0.4 off and the worst 1.4; formation energies were 0.5 eV off for Schottky and Frenkel pairs, nearly all in halides, and a like calculation of neutral oxygen vacancies was 0.8 eV off."}, "notes": ["Charges from +1 to −1 were calculated, in a supercell of 72 atoms whose images lie 10.1 Å apart. There, at one mean-value k-point, away from Γ, VASP relaxed nine defect structures with PBEsol, and then, with r²SCAN, the best at each charge that the defect held. A relaxation stops, often at its first step in the second functional, once it is predicted to gain under 4 meV more in the first or 8 meV in the second, and that gain is counted. One that runs out of steps may have up to 50 meV left. The size correction (after Kumagai and Oba) uses a static permittivity of 11.0 to 12.7 by axis. Of two sites it is on the one that is lowest at a charge of +1, by 0.10 eV in PBEsol. Its other charges were started only there, and on another site its levels may differ.", "The remaining notes are on the crystal's structure and ground state.", "The gap in r²SCAN is typically 20 to 30% too narrow, by our tests."], "caution": "Some of these results are doubtful; see the notes after them.", "values": {"host_band_gap_eV": 4.7, "stable_charges": [1, -1], "transition_levels": [{"charges": "+1/-1", "above_valence_band_eV": 3.55, "below_conduction_band_eV": 1.15}], "formation_energy_with_fermi_level_at_valence_band_top_eV": {"+1": -1.69, "0": 2.15, "-1": 5.41}, "formation_energy_with_fermi_level_in_mid_gap_eV": 0.66, "growth_for_these_energies": {"favours_the_defect": "most", "chemical_potentials_from_elements_at_0_K_eV": {"F": -3.53, "O": -1.96}, "in_equilibrium_with": ["solid SbO₂ from the Materials Project", "solid LaF₃ from the Materials Project", "solid Sb₂O₃ from the Materials Project"]}, "capture_of_a_carrier": {"charge_before": -1, "captures": "hole", "zero_phonon_line_eV": 3.26, "relaxation_energy_eV": 1.19, "mean_phonon_energy_meV": 54, "huang_rhys_factor": 22.1, "classical_barrier_to_nonradiative_capture_eV": 0.89, "emission_peak_if_radiative_eV": 2.06, "emission_width_at_300_K_eV": 0.68}}, "structure": {"cell": {"a": 7.306, "c": 16.551}, "sites": [["La", "3a", 0, 0, 0], ["Sb", "6c", 0, 0, 0.3476], ["Sb", "9d", 0.5, 0, 0.5], ["O", "18h", 0.1247, 0.8753, 0.1338], ["O", "18h", 0.1316, 0.8684, 0.7167]], "relaxed_in": "r²SCAN", "starting_structure": "a measured one from the Crystallography Open Database"}, "ground_state": {"method": "r²SCAN", "program": "our DFT code", "energy_above_hull_meV_per_atom": 0, "magnetic_order": "none"}, "notes_on_the_results": {"notes": ["Aligned by the mean electrostatic potential, HSE06's valence-band top lies 0.54 eV below r²SCAN's, and its conduction-band bottom 0.31 eV above r²SCAN's, whose gap is 3.85 eV with the supercell's settings. These values leave out spin–orbit coupling, which hardly changes the ground state's gap. Unless it is said below, a deep level stays put while those edges move, so its depth changes by that edge's shift.", "The level (+1/−1) takes more than one electron at once (negative U), and there the charge 0 lies 0.29 eV higher.", "At a charge of +1, it has 2 Sb at 2.11 Å, where O had 2 Sb at 1.98 Å. At a charge of −1, it has 1 Sb at 2.00 Å, where O had 2 Sb at 1.98 Å (of which 1 Sb is now 2.62 Å away), and lies 0.7 Å off the site.", "At a charge of −1 the defect can capture a hole from the valence-band top, which frees 3.26 eV. The atoms then move, by 4.3 amu^½ Å in mass-weighted distance, and give 1.19 eV to phonons, so the emission peaks at 2.06 eV. Of that relaxation, 0.28 eV is the correction for the cell's size, mostly for the ions' polarisation beyond it. The motion and its forces are only those within the cell. By the forces that set off that motion, the phonons' mean energy is 54 meV, and so the Huang–Rhys factor is 22. That makes the band 0.60 eV wide at half its height in the cold, and 0.68 eV at 300 K. The two states' parabolas cross 0.89 eV up, which is the classical barrier to capture without light. Any error in HSE06's gap passes into these energies. This capture is at the level (0/−1), 3.26 eV above the valence-band top and 1.44 eV below the conduction-band bottom. That isn't among the levels above, since the state at a charge of 0 misses being stable by 0.29 eV where it comes nearest. In that state, with one unpaired electron and 60% of the atoms' spin on one Sb and two O, it has 2 Sb at 2.01 to 2.36 Å, where O had 2 Sb at 1.98 Å, and lies 0.3 Å off the site. Stiff modes rule the phonons' mean energy, so the Huang–Rhys factor is a lower bound. The hole is taken from its band's edge, though by this method it first traps itself in this crystal, by 0.42 eV, which would lower the zero-phonon line by as much. In our tests in GaN, this method's emission peaks were 0.15 to 0.9 eV too low.", "F₂ and O₂ are taken as no richer than at 1000 K and 1 bar, and all else is at 0 K. With the Fermi level less than 1.69 eV above the valence-band top its energy is below zero, so it would form until it had pushed the Fermi level back.", "Only the nearest neighbours are listed, so longer bonds may be left out. HSE06 often makes so wide a gap too narrow, by a few tenths of an eV or, in the widest, by over 2 eV, so levels may lie further from one edge or both than is given, and one just inside the true gap may be missed. The edges' error also passes into the formation energies of charged states, and of those with a shallow or localised carrier."]}, "run_times": {"this_property": ["Our DFT code, r²SCAN single point (18 atoms, 50 k-points): 13 s on 4 vCPUs (Intel Xeon).", "Our DFT code, HSE06 single point with band energies (18 atoms, 3×3×3 k-mesh, bands at 5 k-points): 63 s on 16 vCPUs (AMD EPYC).", "Our DFT code, r²SCAN single point with band energies (18 atoms, 80 k-points, bands at 4 k-points): 18 s on 4 vCPUs (Intel Xeon).", "Our DFT code, r²SCAN DFPT Γ-point phonons, permittivity and Born charges with their ground state (18 atoms, 50 k-points, further k-points of its own for the field's response): 37 s on 16 vCPUs (AMD EPYC).", "pydefect, finite-size charge corrections, 9 runs: 2 to 3 s each on 4 vCPUs (AMD EPYC), summing to 24 s.", "Its runs, timed or not, include those on the perfect crystal, and any on an element, but not those behind its hull of competing phases."]}}